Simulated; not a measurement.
{"formula": "Hf2NbTe", "space_group": "P4/mmm", "property": "plasma frequency and Fermi velocity", "method": {"name": "r²SCAN", "program": "The DFT code and BoltzTraP2 26.3.1", "known_error": "In our tests on 28 metals, its plasma frequencies missed the measured ones by 13% in the median and were mostly too high, most of all in the magnets Fe and FeSn, at 1.7 and 2.6 times the measured."}, "notes": ["BoltzTraP2 interpolated the bands from 224 irreducible k-points. The sums over the Fermi surface are at 300 K, without spin–orbit coupling. The plasma frequency is Drude's, unscreened. All electrons are taken to have one mean free path λ, which isn't calculated. Correlations that make electrons heavier are left out."], "values": {"plasma_frequency_eV": 4.18, "rms_fermi_velocity_1e5_m_per_s": 4.66, "resistivity_times_mean_free_path_1e-16_ohm_m2": 14.5, "lowest_plasma_frequency_eV": 3.27, "highest_plasma_frequency_eV": 5.58, "resistivity_times_mean_free_path_along_best_axis_1e-16_ohm_m2": 9.15, "resistivity_times_mean_free_path_along_worst_axis_1e-16_ohm_m2": 20.4}, "structure": {"cell": {"a": 3.658, "c": 6.223}, "sites": [["Hf", "2g", 0, 0, 0.2402], ["Nb", "1c", 0.5, 0.5, 0], ["Te", "1d", 0.5, 0.5, 0.5]], "relaxed_in": "r²SCAN", "starting_structure": "a calculated one from the Alexandria database"}, "ground_state": {"method": "r²SCAN", "program": "dft", "energy_above_hull_meV_per_atom": 94, "magnetic_order": "none"}, "notes_on_the_results": {"notes": ["The plasma frequency is 3.27 eV in the ab plane and 5.58 along c, with a root mean square of 4.18. On their own k-mesh, these sums have 0.64 states per eV and atom at the Fermi level.", "The resistivity times λ is 20.4 × 10⁻¹⁶ Ω m² in the ab plane and 9.15 along c, with a harmonic mean of 14.5."]}, "run_times": {"this_property": ["r²SCAN single point with band energies, 3 runs (4 atoms, 512 k-points): from 10 s (bands at 90 k-points) to 13 s (bands at 320 k-points) on 4 vCPUs, summing to 35 s.", "BoltzTraP2, band interpolation and Boltzmann transport, 2 runs (4 atoms, 4 bands): 4 s (90 irreducible k-points) and 5 s (224 irreducible k-points) on 4 vCPUs (Intel Xeon).", "Together these used 2.9 vCPU-minutes."]}}